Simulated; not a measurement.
{"formula": "Na2In2SiS6", "space_group": "Cc", "property": "infrared spectrum", "method": {"name": "r²SCAN, from the harmonic vibrations at Γ and the Born charges", "program": "dft", "known_error": "In our tests of r²SCAN on 200 measured infrared and Raman lines of 41 crystals, half of the frequencies were within 1.6% and nine in ten within 7%, soft ones worst, but no intensity was compared with a measurement."}, "notes": ["By symmetry, the optical modes are 31A′ + 32A″, seen in both Raman and infrared spectra.", "Only a few kinds of bond are examined in naming a mode's motion, so it may also stretch others.", "The lines are at their harmonic, transverse frequencies. Stability away from Γ wasn't calculated. Intensities are areas, averaged over directions and for a mole of the formula as it's written. A relative one has the largest as 100. Brackets give the direction of the field that is absorbed. Only the main shares of the kinetic energy are given.", "The remaining notes are on the crystal's structure and ground state.", "The gap in r²SCAN is typically 20 to 30% too narrow, by our tests."], "structure": {"cell": {"a": 12.023, "b": 7.901, "c": 12.318, "beta": 108.26}, "sites": [["Na", "4a", 0, 0.0718, 0], ["Na", "4a", 0.2199, 0.2915, 0.6811], ["In", "4a", 0.0433, 0.4116, 0.3175], ["In", "4a", 0.3606, 0.0524, 0.0157], ["Si", "4a", 0.2978, 0.2176, 0.2592], ["S", "4a", 0.0235, 0.279, 0.4901], ["S", "4a", 0.2235, 0.0071, 0.3188], ["S", "4a", 0.2243, 0.2354, 0.079], ["S", "4a", 0.256, 0.4432, 0.3359], ["S", "4a", 0.421, 0.2045, 0.6333], ["S", "4a", 0.4841, 0.2181, 0.3083]], "relaxed_in": "r²SCAN", "starting_structure": "a measured one from the Crystallography Open Database"}, "values": {"infrared_active_lines": 63, "strongest_line_cm-1": 522, "its_intensity_km_per_mol": 512, "total_intensity_km_per_mol": 3336, "highest_polar_longitudinal_frequency_cm-1": 556, "lines": [{"frequency_cm-1": 43, "symmetry": "A′ (⊥ b)", "relative_intensity": 0, "raman_active": true, "kinetic_energy": "S 38%, Na 30%, In 30%"}, {"frequency_cm-1": 43, "symmetry": "A″ (∥ b)", "relative_intensity": 0, "raman_active": true, "kinetic_energy": "In 40%, S 33%, Na 26%"}, {"frequency_cm-1": 51, "symmetry": "A′ (⊥ b)", "relative_intensity": 0, "raman_active": true, "kinetic_energy": "In 58%, S 30%"}, {"frequency_cm-1": 58, "symmetry": "A″ (∥ b)", "relative_intensity": 0, "raman_active": true, "kinetic_energy": "In 54%, S 34%"}, {"frequency_cm-1": 64, "symmetry": "A′ (⊥ b)", "relative_intensity": 2, "raman_active": true, "kinetic_energy": "S 39%, In 32%, Na 27%"}, {"frequency_cm-1": 65, "symmetry": "A″ (∥ b)", "relative_intensity": 0, "raman_active": true, "kinetic_energy": "In 40%, S 34%, Na 25%"}, {"frequency_cm-1": 70, "symmetry": "A″ (∥ b)", "relative_intensity": 0, "raman_active": true, "kinetic_energy": "In 66%, S 27%"}, {"frequency_cm-1": 72, "symmetry": "A′ (⊥ b)", "relative_intensity": 2, "raman_active": true, "kinetic_energy": "In 51%, S 31%, Na 17%"}, {"frequency_cm-1": 74, "symmetry": "A″ (∥ b)", "relative_intensity": 0, "raman_active": true, "kinetic_energy": "In 38%, S 33%, Na 28%"}, {"frequency_cm-1": 85, "symmetry": "A″ (∥ b)", "relative_intensity": 0, "raman_active": true, "kinetic_energy": "S 46%, Na 32%, In 15%"}, {"frequency_cm-1": 90, "symmetry": "A″ (∥ b)", "relative_intensity": 0, "raman_active": true, "kinetic_energy": "In 50%, S 33%"}, {"frequency_cm-1": 92, "symmetry": "A′ (⊥ b)", "relative_intensity": 0, "raman_active": true, "kinetic_energy": "In 60%, S 26%"}, {"frequency_cm-1": 94, "symmetry": "A′ (⊥ b)", "relative_intensity": 6, "raman_active": true, "kinetic_energy": "S 57%, In 18%, Na 17%"}, {"frequency_cm-1": 95, "symmetry": "A″ (∥ b)", "relative_intensity": 0, "raman_active": true, "kinetic_energy": "S 49%, In 31%"}, {"frequency_cm-1": 100, "symmetry": "A′ (⊥ b)", "relative_intensity": 4, "raman_active": true, "kinetic_energy": "In 42%, S 36%, Na 18%"}, {"frequency_cm-1": 104, "symmetry": "A″ (∥ b)", "relative_intensity": 0, "raman_active": true, "kinetic_energy": "S 49%, Na 30%, In 19%"}, {"frequency_cm-1": 104, "symmetry": "A′ (⊥ b)", "relative_intensity": 2, "raman_active": true, "kinetic_energy": "Na 45%, S 41%"}, {"frequency_cm-1": 114, "symmetry": "A′ (⊥ b)", "relative_intensity": 0, "raman_active": true, "kinetic_energy": "Na 37%, S 36%, In 25%"}, {"frequency_cm-1": 117, "symmetry": "A″ (∥ b)", "relative_intensity": 0, "raman_active": true, "kinetic_energy": "S 36%, Na 31%, In 29%"}, {"frequency_cm-1": 125, "symmetry": "A′ (⊥ b)", "relative_intensity": 9, "raman_active": true, "kinetic_energy": "S 39%, Na 36%, In 16%"}, {"frequency_cm-1": 125, "symmetry": "A″ (∥ b)", "relative_intensity": 2, "raman_active": true, "kinetic_energy": "Na 56%, S 30%"}, {"frequency_cm-1": 149, "symmetry": "A″ (∥ b)", "relative_intensity": 5, "raman_active": true, "kinetic_energy": "Na 53%, S 31%"}, {"frequency_cm-1": 151, "symmetry": "A′ (⊥ b)", "relative_intensity": 7, "raman_active": true, "kinetic_energy": "S 64%"}, {"frequency_cm-1": 154, "symmetry": "A′ (⊥ b)", "relative_intensity": 15, "raman_active": true, "kinetic_energy": "Na 60%, S 36%"}, {"frequency_cm-1": 156, "symmetry": "A″ (∥ b)", "relative_intensity": 5, "raman_active": true, "kinetic_energy": "S 70%, Na 22%"}, {"frequency_cm-1": 157, "symmetry": "A′ (⊥ b)", "relative_intensity": 9, "raman_active": true, "kinetic_energy": "S 52%, Na 32%"}, {"frequency_cm-1": 170, "symmetry": "A″ (∥ b)", "relative_intensity": 6, "raman_active": true, "kinetic_energy": "S 56%, Na 23%"}, {"frequency_cm-1": 173, "symmetry": "A′ (⊥ b)", "relative_intensity": 10, "raman_active": true, "kinetic_energy": "S 52%, Na 37%"}, {"frequency_cm-1": 173, "symmetry": "A″ (∥ b)", "relative_intensity": 2, "raman_active": true, "kinetic_energy": "S 62%, Na 30%"}, {"frequency_cm-1": 187, "symmetry": "A′ (⊥ b)", "relative_intensity": 0, "raman_active": true, "kinetic_energy": "Na 72%, S 15%"}, {"frequency_cm-1": 192, "symmetry": "A″ (∥ b)", "relative_intensity": 9, "raman_active": true, "kinetic_energy": "Na 77%"}, {"frequency_cm-1": 202, "symmetry": "A′ (⊥ b)", "relative_intensity": 11, "raman_active": true, "kinetic_energy": "S 54%, Na 32%"}, {"frequency_cm-1": 207, "symmetry": "A′ (⊥ b)", "relative_intensity": 6, "raman_active": true, "kinetic_energy": "S 59%, Na 24%"}, {"frequency_cm-1": 208, "symmetry": "A″ (∥ b)", "relative_intensity": 7, "raman_active": true, "kinetic_energy": "Na 50%, S 43%"}, {"frequency_cm-1": 211, "symmetry": "A″ (∥ b)", "relative_intensity": 0, "raman_active": true, "kinetic_energy": "S 62%, Si 16%"}, {"frequency_cm-1": 224, "symmetry": "A″ (∥ b)", "relative_intensity": 2, "raman_active": true, "kinetic_energy": "S 53%, Na 44%"}, {"frequency_cm-1": 224, "symmetry": "A′ (⊥ b)", "relative_intensity": 32, "raman_active": true, "kinetic_energy": "S 52%, Na 46%"}, {"frequency_cm-1": 248, "symmetry": "A′ (⊥ b)", "relative_intensity": 5, "raman_active": true, "kinetic_energy": "S 70%", "motion": "bends SiS₄ groups"}, {"frequency_cm-1": 249, "symmetry": "A″ (∥ b)", "relative_intensity": 1, "raman_active": true, "kinetic_energy": "S 73%", "motion": "bends SiS₄ groups"}, {"frequency_cm-1": 266, "symmetry": "A′ (⊥ b)", "relative_intensity": 29, "raman_active": true, "kinetic_energy": "S 87%", "motion": "stretches In–S"}, {"frequency_cm-1": 267, "symmetry": "A″ (∥ b)", "relative_intensity": 20, "raman_active": true, "kinetic_energy": "S 86%", "motion": "stretches In–S"}, {"frequency_cm-1": 285, "symmetry": "A′ (⊥ b)", "relative_intensity": 21, "raman_active": true, "kinetic_energy": "S 88%", "motion": "stretches In–S"}, {"frequency_cm-1": 290, "symmetry": "A″ (∥ b)", "relative_intensity": 5, "raman_active": true, "kinetic_energy": "S 89%", "motion": "stretches In–S"}, {"frequency_cm-1": 294, "symmetry": "A′ (⊥ b)", "relative_intensity": 29, "raman_active": true, "kinetic_energy": "S 84%", "motion": "stretches In–S"}, {"frequency_cm-1": 296, "symmetry": "A″ (∥ b)", "relative_intensity": 0, "raman_active": true, "kinetic_energy": "S 86%", "motion": "stretches In–S"}, {"frequency_cm-1": 304, "symmetry": "A′ (⊥ b)", "relative_intensity": 15, "raman_active": true, "kinetic_energy": "S 87%", "motion": "stretches In–S"}, {"frequency_cm-1": 304, "symmetry": "A″ (∥ b)", "relative_intensity": 23, "raman_active": true, "kinetic_energy": "S 85%", "motion": "stretches In–S"}, {"frequency_cm-1": 310, "symmetry": "A′ (⊥ b)", "relative_intensity": 18, "raman_active": true, "kinetic_energy": "S 90%", "motion": "stretches In–S"}, {"frequency_cm-1": 314, "symmetry": "A″ (∥ b)", "relative_intensity": 2, "raman_active": true, "kinetic_energy": "S 89%", "motion": "bends SiS₄ groups"}, {"frequency_cm-1": 316, "symmetry": "A′ (⊥ b)", "relative_intensity": 15, "raman_active": true, "kinetic_energy": "S 84%", "motion": "stretches In–S"}, {"frequency_cm-1": 321, "symmetry": "A′ (⊥ b)", "relative_intensity": 19, "raman_active": true, "kinetic_energy": "S 88%", "motion": "stretches In–S"}, {"frequency_cm-1": 324, "symmetry": "A″ (∥ b)", "relative_intensity": 0, "raman_active": true, "kinetic_energy": "S 86%", "motion": "stretches In–S"}, {"frequency_cm-1": 325, "symmetry": "A′ (⊥ b)", "relative_intensity": 7, "raman_active": true, "kinetic_energy": "S 86%", "motion": "bends SiS₄ groups"}, {"frequency_cm-1": 326, "symmetry": "A″ (∥ b)", "relative_intensity": 4, "raman_active": true, "kinetic_energy": "S 84%", "motion": "stretches In–S"}, {"frequency_cm-1": 330, "symmetry": "A″ (∥ b)", "relative_intensity": 0, "raman_active": true, "kinetic_energy": "S 83%, In 15%", "motion": "stretches In–S"}, {"frequency_cm-1": 395, "symmetry": "A″ (∥ b)", "relative_intensity": 2, "raman_active": true, "kinetic_energy": "S 99%", "motion": "stretches Si–S symmetrically"}, {"frequency_cm-1": 401, "symmetry": "A′ (⊥ b)", "relative_intensity": 0, "raman_active": true, "kinetic_energy": "S 99%", "motion": "stretches Si–S symmetrically"}, {"frequency_cm-1": 491, "symmetry": "A″ (∥ b)", "relative_intensity": 47, "raman_active": true, "kinetic_energy": "Si 66%, S 33%", "motion": "stretches Si–S antisymmetrically"}, {"frequency_cm-1": 492, "symmetry": "A′ (⊥ b)", "relative_intensity": 68, "raman_active": true, "kinetic_energy": "Si 66%, S 33%", "motion": "stretches Si–S antisymmetrically"}, {"frequency_cm-1": 522, "symmetry": "A′ (⊥ b)", "relative_intensity": 100, "raman_active": true, "kinetic_energy": "Si 65%, S 34%", "motion": "stretches Si–S antisymmetrically"}, {"frequency_cm-1": 539, "symmetry": "A″ (∥ b)", "relative_intensity": 27, "raman_active": true, "kinetic_energy": "Si 65%, S 34%", "motion": "stretches Si–S antisymmetrically"}, {"frequency_cm-1": 546, "symmetry": "A′ (⊥ b)", "relative_intensity": 33, "raman_active": true, "kinetic_energy": "Si 66%, S 34%", "motion": "stretches Si–S antisymmetrically"}, {"frequency_cm-1": 553, "symmetry": "A″ (∥ b)", "relative_intensity": 0, "raman_active": true, "kinetic_energy": "Si 62%, S 37%", "motion": "stretches Si–S antisymmetrically"}]}, "ground_state": {"method": "r²SCAN", "program": "dft", "energy_above_hull_meV_per_atom": 0, "magnetic_order": "none"}, "notes_on_the_results": {"notes": ["The Born charges, as means over directions and each element's atoms, are 1.18 for Na, 2.63 for In, 2.62 for Si and −1.71 for S. A line's dipole needn't follow from the mean Born charges, since their principal values run from 1.72 to 3.35 for In, from 1.65 to 3.37 for Si and from −2.87 to −0.86 for S."]}, "run_times": {"this_property": ["r²SCAN DFPT Γ-point phonons, permittivity and Born charges with their ground state (22 atoms, 30 k-points, further k-points of its own for the field's response): 7 s on one H100 GPU."]}}